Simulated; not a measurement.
{"formula": "SrFeO2", "space_group": "P4/mmm", "property": "lattice thermal conductivity", "of": {"temperature_K": 300}, "method": {"name": "the phonons' Boltzmann equation with three-phonon, four-phonon and isotope scattering but none by spins, and wave-like tunnelling between branches, on forces from r²SCAN+U", "program": "The DFT code, phono3py 4.13 and FourPhonon 1.3, with our own scripts for the force constants", "known_error": "In our test of r²SCAN near 300 K on 44 crystals that are bonded in three dimensions, it lay typically 13% above single crystals' measured values and 50% above polycrystals', and one in ten was off by a factor of 2. None of those was a metal or a magnet, or held hydrogen."}, "notes": ["The conductivity is a mean over directions, for the perfect lattice as it is at 0 K, whether or not that survives to this temperature.", "The force constants were fitted to the forces in 70 randomly displaced supercells, with Born charges found by perturbation theory with PBEsol+U, on the crystal as relaxed in that, with a U of 3.5 eV on Fe.", "The forces are those of the antiferromagnetic state that was calculated, at 0 K. Heat that the spins carry is left out, and so is their scattering of phonons. That scattering would lower the lattice's part, above all where the spins are disordered. In our test at 300 K, MnF₂, MnO and MnTe, and NiO and Fe₂O₃ with a U, came out at 0.7 to 1.4 times their measured conductivities, but Cr₂O₃ at 3.4 times.", "The strongest bonds set the cubic forces' share, which says little of a loosely held atom.", "The carriers' medians are weighted by the heat that each mode carries, and that of the free path needn't be the product of the other two. These medians follow whichever modes still carry the heat, so more scattering can raise them.", "Branches are counted from the lowest at each wavevector.", "The phonons' mesh has 3,825 wavevectors, and a listed mode's share of the heat is that of all its equivalent wavevectors together. The modes nearest Γ also stand for the longer waves that the mesh misses, so their shares, and those of the lowest frequencies, depend on the mesh.", "Tunnelling between branches is in the conductivity, and is left out of the shares of the heat and of the medians.", "The grains' walls are taken to scatter every phonon. The values by axis within one grain have the bulk crystal's tunnelling.", "The heat capacity and the diffusivity too are the vibrations' alone.", "Wavevectors q are in the reciprocal axes of the conventional cell.", "The remaining notes are on the crystal's structure and ground state.", "In our tests on oxides, the gap in r²SCAN with a U missed measured ones by 0.5 eV on average, and was about as often too wide as too narrow.", "r²SCAN+U can choose the wrong magnetic order, or give one to a crystal that really has none."], "caution": "The crystal's structure or ground state is in some doubt; see the notes after the results.", "structure": {"cell": {"a": 4.006, "c": 3.456}, "sites": [["Sr", "1a", 0, 0, 0], ["Fe", "1d", 0.5, 0.5, 0.5], ["O", "2e", 0, 0.5, 0.5]], "relaxed_in": "r²SCAN+U (U = 2.5 eV on Fe)", "starting_structure": "a measured one from the Crystallography Open Database"}, "values": {"conductivity_W_per_m_K": 7.5, "conductivity_by_axis_W_per_m_K": {"a": 8.8, "b": 8.8, "c": 4.9}, "isotopically_pure_conductivity_W_per_m_K": 7.5, "conductivity_in_100_nm_grains_W_per_m_K": 5.7, "conductivity_by_axis_within_one_100_nm_grain_W_per_m_K": {"a": 6.5, "b": 6.5, "c": 4.1}, "frequency_below_which_heat_is_carried_in_100_nm_grains_cm-1": {"50%": 131, "90%": 339}, "percent_of_heat_by_the_lowest_three_branches_in_100_nm_grains": 55, "lattice_thermal_diffusivity_mm2_per_s": 2.9, "isochoric_heat_capacity_MJ_per_m3_K": 2.56, "heat_carriers": {"median_free_path_nm": 9.7, "median_speed_km_per_s": 3.3, "median_lifetime_ps": 3.6, "percent_of_heat_capacity_that_carries_half_the_heat": 3.5}, "frequency_below_which_heat_is_carried_cm-1": {"50%": 104, "90%": 292}, "percent_of_heat_by_frequency_cm-1": {"0 to 50": 22, "50 to 100": 26, "100 to 150": 17, "150 to 200": 12, "200 to 250": 10, "250 to 300": 4, "300 to 350": 2, "350 to 400": 2, "400 to 450": 3, "over 450": 3}, "percent_of_heat_by_branch": {"1": 15, "2": 27, "3": 23, "4": 3, "5": 7, "6": 8, "7 to 12": 17}, "modes_that_carry_the_most_heat": [{"branch": 2, "at": "q = (1/15, 0, 0)", "equivalent_wavevectors": 4, "frequency_cm-1": 27, "speed_km_per_s": 4.7, "lifetime_ps": 180, "percent_of_heat": 8.1}, {"branch": 3, "at": "q = (1/15, 1/15, 0)", "equivalent_wavevectors": 4, "frequency_cm-1": 60, "speed_km_per_s": 7.3, "lifetime_ps": 24, "percent_of_heat": 2.2}, {"branch": 3, "at": "q = (1/15, 0, 0)", "equivalent_wavevectors": 4, "frequency_cm-1": 38, "speed_km_per_s": 6.7, "lifetime_ps": 25, "percent_of_heat": 2.1}, {"branch": 2, "at": "q = (1/15, 0, 1/17)", "equivalent_wavevectors": 8, "frequency_cm-1": 32, "speed_km_per_s": 4.2, "lifetime_ps": 30, "percent_of_heat": 1.9}, {"branch": 3, "at": "q = (2/15, 1/15, 1/17)", "equivalent_wavevectors": 16, "frequency_cm-1": 91, "speed_km_per_s": 6.3, "lifetime_ps": 8.4, "percent_of_heat": 1.7}, {"branch": 3, "at": "q = (1/15, 0, 1/17)", "equivalent_wavevectors": 8, "frequency_cm-1": 45, "speed_km_per_s": 5.8, "lifetime_ps": 14, "percent_of_heat": 1.6}, {"branch": 3, "at": "q = (1/15, 1/15, 1/17)", "equivalent_wavevectors": 8, "frequency_cm-1": 63, "speed_km_per_s": 6.8, "lifetime_ps": 11, "percent_of_heat": 1.5}, {"branch": 3, "at": "q = (2/15, 1/15, 0)", "equivalent_wavevectors": 8, "frequency_cm-1": 89, "speed_km_per_s": 6.6, "lifetime_ps": 12, "percent_of_heat": 1.4}], "heat_capacity_weighted_anharmonic_linewidth_percent_of_frequency": 2.9, "cubic_forces_at_classical_thermal_displacements_percent_of_harmonic": 17, "four_phonon_percent_of_heat_carrying_phonons_scattering": 8, "tunnelling_percent_of_conductivity": 4}, "ground_state": {"method": "r²SCAN+U", "program": "dft", "energy_above_hull_meV_per_atom": 26, "magnetic_order": "antiferromagnetic"}, "notes_on_the_results": {"notes": ["The conductivity would be 9% higher without four-phonon scattering, and unchanged in the relaxation-time approximation.", "Our own correction for the longest sound waves, which phono3py's mesh samples poorly, gives 8% of the conductivity.", "Tunnelling isn't calculated again for the mean values without four-phonon scattering, with one isotope of each element and in grains, but is held at 0.27 W/(m K).", "By the fitted force constants, the lowest optical mode at Γ is 103 cm⁻¹, moving the atoms mostly along c, with 100% of its kinetic energy on O; and the lowest mode of the waves that double the cell, at R, is 91 cm⁻¹, with 51% of its kinetic energy on Sr and 45% on Fe.", "A separate calculation of its harmonic spectrum, by frozen waves, found no imaginary mode at its own wavevectors.", "The remaining notes are on the crystal's structure and ground state.", "The lowest calculated mixture of competing phases rests on the fitted energy of Fe, with which that metal's compounds are usually off by 0.1 eV for each of its atoms, and seldom by over 0.3. Alloys and other metal-rich compounds of Fe are left out in r²SCAN+U, and one of them might lower the mixture."]}, "run_times": {"this_property": ["Drawing of randomly displaced supercells: 1 s on 4 vCPUs (AMD EPYC).", "r²SCAN+U single point, 64 runs (spin-polarised): from 13 s (24 atoms, 18 k-points) to 71 s (40 atoms, 36 k-points) on 16 vCPUs, summing to 25 min.", "r²SCAN+U single point, 10 runs (spin-polarised): from 25 s (24 atoms, 12 k-points) to 36 s (32 atoms, 9 k-points) on 4 vCPUs (AMD EPYC), summing to 4.9 min.", "PBEsol+U single point, 6 runs (8 atoms, spin-polarised): from 6 s (5×5×5 k-mesh) to 13 s (8×8×8 k-mesh) on 4 vCPUs (AMD EPYC), summing to 49 s.", "PBEsol+U search for the lowest filling of the orbitals, 2 runs (8 atoms, 3×3×3 k-mesh, spin-polarised, light settings): 3 to 4 s each on 4 vCPUs (AMD EPYC).", "PBEsol+U relaxation (8 atoms, 192 k-points, spin-polarised, 5 steps): 16 s on 4 vCPUs (AMD EPYC).", "PBEsol+U single point with band energies, 2 runs (8 atoms, 7×7×7 k-mesh, spin-polarised): 10 s (bands at 15 k-points) and 19 s (bands at 107 k-points) on 4 vCPUs (AMD EPYC).", "PBEsol+U DFPT permittivity and Born charges with their ground state (8 atoms, 192 k-points, 8×8×8 k-mesh for the field's response in a reduced basis, 768-point k-mesh for the sum of the electric susceptibility, spin-polarised): 2.0 min on 16 vCPUs (AMD EPYC).", "phono3py and FourPhonon, phonon Boltzmann transport with three-phonon scattering and randomly sampled four-phonon processes, after a fit of force constants to given forces (4 atoms, 3,825 three-phonon q-points): 2.7 min on 16 vCPUs (AMD EPYC).", "Together these used 8.4 vCPU-hours."]}}